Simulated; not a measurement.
{"formula": "YZr2Zn3", "space_group": "P4/mmm", "property": "electric field gradients and quadrupole couplings", "method": {"name": "r²SCAN", "program": "dft", "known_error": "In our tests on 74 crystals, 83 quadrupole couplings of various elements lay typically 10% from the measured ones, and within 25% four times in five, though small ones can be far off."}, "notes": ["The gradients are for atoms at rest. Vzz is the tensor's principal value of largest size. A coupling is the size of eQVzz/h, for the isotope's tabulated quadrupole moment Q (Stone, IAEA, INDC(NDS)-0833, 2021). A site's number counts its element's sites in the structure's order."], "caution": "Some of these results are doubtful; see the notes after them.", "structure": {"cell": {"a": 3.402, "c": 10.16}, "sites": [["Y", "1a", 0, 0, 0], ["Zr", "2g", 0, 0, 0.3404], ["Zn", "1d", 0.5, 0.5, 0.5], ["Zn", "2h", 0.5, 0.5, 0.1865]], "relaxed_in": "r²SCAN", "starting_structure": "a calculated one from the Alexandria database"}, "values": {"sites": {"Y": {"Vzz_1e21_V_per_m2": -5.14, "asymmetry": 0.0}, "Zr": {"Vzz_1e21_V_per_m2": 2.21, "asymmetry": 0.0, "isotope": "91Zr", "quadrupole_coupling_size_MHz": 9.41, "highest_NQR_line_MHz": 2.82}, "Zn1": {"Vzz_1e21_V_per_m2": -0.12, "asymmetry": 0.0, "Vzz_axis": "along c (towards a neighbouring Zn)", "isotope": "67Zn", "quadrupole_coupling_size_MHz": 0.36, "highest_NQR_line_MHz": 0.108}, "Zn2": {"Vzz_1e21_V_per_m2": 0.26, "asymmetry": 0.0, "Vzz_axis": "along c (towards a neighbouring Zn)", "isotope": "67Zn", "quadrupole_coupling_size_MHz": 0.781, "highest_NQR_line_MHz": 0.234}}}, "ground_state": {"method": "r²SCAN", "program": "dft", "energy_above_hull_meV_per_atom": 23, "magnetic_order": "none"}, "notes_on_the_results": {"notes": ["At Zn2, a coarser mesh of k-points changes the gradient by 9%.", "At Y and Zr, a coarser mesh of k-points may change the gradient by up to a quarter, or by 0.04 × 10²¹ V/m² where it is small."]}, "run_times": {"this_property": ["r²SCAN single point with electric field gradients (6 atoms, 3,380 k-points): 12 s on 16 vCPUs (AMD EPYC).", "r²SCAN single point with electric field gradients (6 atoms, 1,568 k-points): 21 s on 4 vCPUs (AMD EPYC).", "Together these used 4.6 vCPU-minutes."]}}